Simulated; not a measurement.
{"formula": "Mg11Rh4In9", "space_group": "Cmmm", "property": "plasma frequency and Fermi velocity", "method": {"name": "r²SCAN", "program": "The DFT code and BoltzTraP2 26.3.1", "known_error": "In our tests on 28 metals, its plasma frequencies missed the measured ones by 13% in the median and were mostly too high, most of all in the magnets Fe and FeSn, at 1.7 and 2.6 times the measured."}, "notes": ["BoltzTraP2 interpolated the bands from 10032 irreducible k-points. The sums over the Fermi surface are at 300 K, without spin–orbit coupling. The plasma frequency is Drude's, unscreened. All electrons are taken to have one mean free path λ, which isn't calculated. Correlations that make electrons heavier are left out."], "structure": {"cell": {"a": 13.771, "b": 20.528, "c": 3.388}, "sites": [["Mg", "2a", 0, 0, 0], ["Mg", "4g", 0.3118, 0, 0], ["Mg", "4i", 0, 0.1564, 0], ["Mg", "4i", 0, 0.3729, 0], ["Mg", "8p", 0.2522, 0.3298, 0], ["Rh", "8q", 0.1461, 0.4019, 0.5], ["In", "2c", 0.5, 0, 0.5], ["In", "8q", 0.1091, 0.2623, 0.5], ["In", "8q", 0.1496, 0.074, 0.5]], "relaxed_in": "r²SCAN", "starting_structure": "a calculated one from the Alexandria database"}, "values": {"plasma_frequency_eV": 4.19, "rms_fermi_velocity_1e5_m_per_s": 6.01, "resistivity_times_mean_free_path_1e-16_ohm_m2": 18.7, "lowest_plasma_frequency_eV": 3.4, "highest_plasma_frequency_eV": 4.84, "resistivity_times_mean_free_path_along_best_axis_1e-16_ohm_m2": 15.2, "resistivity_times_mean_free_path_along_worst_axis_1e-16_ohm_m2": 25.1}, "ground_state": {"method": "r²SCAN", "program": "dft", "energy_above_hull_meV_per_atom": 34, "magnetic_order": "none"}, "notes_on_the_results": {"notes": ["The plasma frequency is 4.84 eV along c, 4.20 along b and 3.40 along a, with a root mean square of 4.19. On their own k-mesh, these sums have 0.37 states per eV and atom at the Fermi level.", "The resistivity times λ is 15.2 × 10⁻¹⁶ Ω m² along c, 18.1 along b and 25.1 along a, with a harmonic mean of 18.7."]}, "run_times": {"this_property": ["r²SCAN single point with band energies, 27 runs (24 atoms, 108 k-points): from 14 s (bands at 36 k-points) to 2.9 min (bands at 912 k-points) on 16 vCPUs, summing to 41 min.", "BoltzTraP2, band interpolation and Boltzmann transport, 5 runs (24 atoms): from 3 s (10 bands, 36 irreducible k-points) to 13 s (11 bands, 1,380 irreducible k-points) on 4 vCPUs (AMD EPYC), summing to 35 s.", "BoltzTraP2, band interpolation and Boltzmann transport, 2 runs (24 atoms, 11 bands): 54 s (3,749 irreducible k-points) and 6.5 min (10,032 irreducible k-points) on 32 vCPUs (AMD EPYC).", "Together these used 15 vCPU-hours."]}}